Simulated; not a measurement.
{"formula": "K2CO3", "space_group": "C2/c", "property": "point defect", "of": {"defect": "S on O's site", "site": ["O", "8f", 0.1719, 0.3959, 0.6872]}, "method": {"name": "r²SCAN supercell at one k-point, searched from several starting structures in PBEsol, corrected for its size, and set against HSE06's band edges", "program": "VASP 6.6.1, with our DFT code for the band edges and the permittivity, and pydefect 0.10.1 for the correction"}, "notes": ["An electron that might trap itself beside it wasn't sought. Only the nearest neighbours are listed, so longer bonds may be left out.", "The remaining notes are on the crystal's structure and ground state.", "The gap in r²SCAN is typically 20 to 30% too narrow, by our tests."], "caution": "Some of these results are doubtful; see the notes after them.", "structure": {"cell": {"a": 5.592, "b": 10.033, "c": 6.752, "beta": 100.83}, "sites": [["K", "4a", 0, 0, 0], ["K", "4e", 0, 0.3344, 0.25], ["C", "4e", 0, 0.6681, 0.25], ["O", "4e", 0, 0.7969, 0.25], ["O", "8f", 0.1719, 0.3959, 0.6872]], "relaxed_in": "r²SCAN", "starting_structure": "a calculated one from the Materials Project"}, "values": {"stable_charges": null, "transition_levels": null, "formation_energy_with_fermi_level_at_valence_band_top_eV": null, "formation_energy_with_fermi_level_in_mid_gap_eV": null}, "ground_state": {"method": "r²SCAN", "program": "our DFT code", "energy_above_hull_meV_per_atom": 0, "magnetic_order": "none"}, "notes_on_the_results": {"notes": ["Charges from +2 to −2 were calculated, in a supercell of 60 atoms whose images lie 9.5 Å apart. There, at one mean-value k-point, away from Γ, VASP relaxed 18 defect structures with PBEsol, and then, with r²SCAN, the best at each charge that the defect held. A relaxation stops, often at its first step in the second functional, once it is predicted to gain under 4 meV more in the first or 8 meV in the second, and that gain is counted. One that runs out of steps may have up to 50 meV left. The size correction (after Kumagai and Oba) uses a static permittivity of 5.9 to 7.9 by axis. Of two sites it is on the one that is lowest at a charge of 0, by 0.16 eV in PBEsol. Its other charges were started only there, and on another site its levels may differ.", "The band edges are HSE06's, by our DFT code, 5.8 eV apart. Aligned by the mean electrostatic potential, HSE06's valence-band top lies 0.89 eV below r²SCAN's, and its conduction-band bottom 0.31 eV above r²SCAN's, whose gap is 4.60 eV with the supercell's settings. Unless it is said below, a deep level stays put while those edges move, so its depth changes by that edge's shift.", "The defect's levels aren't settled, since at a charge of −2 the whole cell rearranged. Started from the same rearrangement, the perfect supercell gains nothing that matters in PBEsol, so the rearrangement is the defect's own, and reaches too far for this cell.", "The study goes on without counting those runs of the defect, so none of the numbers below is settled. That leaves no calculated state at a charge of −2, though one there may be stable. It may lie far lower, so any formation energy below may be far too high, and any charge beyond those that were calculated is a guess. As the Fermi level rises through the gap, the defect's charge goes from +1 to 0, then −1. (+1/0) lies 1.13 eV above the valence-band top and 4.67 eV below the conduction-band bottom: its hole traps itself on and around one O (one with 1 C and 5 K neighbours). That comes from the closed shell's own orbital, counted from the band edge, which avoids the self-interaction that spreads such a carrier. This level moves with that edge, so HSE06's shift is no part of its depth. This study doesn't try the perfect crystal, which may trap a hole as deeply by itself. (0/−1) lies 5.39 eV above the valence-band top and 0.40 eV below the conduction-band bottom.", "At a charge of 0, it has 1 C at 1.74 Å, where O had 1 C at 1.29 Å, and lies 0.4 Å off the site. At a charge of −1, with one unpaired electron and 44% of the atoms' spin on one C, it has 1 C at 1.82 Å, where O had 1 C at 1.29 Å, and lies 0.3 Å off the site. At a charge of +1 the defect has the trapped hole. 39% of its orbital is on one O, with 58% in all on two more O nearby. The first O's bond to C, of 1.29 Å, shortens by 0.02 Å, and its 5 bonds to K, of 2.61 to 3.27 Å, lengthen by between 0.05 and 0.39 Å. The O moves 0.20 Å relative to those neighbours.", "Formation energy, not settled: 0.75 eV with the Fermi level in mid-gap (−0.37 eV at the valence-band top and 0.35 eV at the conduction-band bottom), under the conditions of growth that favour the defect most, with chemical potentials, counted from the elements at 0 K, of −0.31 eV for S and −2.54 eV for O, in equilibrium with elemental C and solid K₂S₃ from the Materials Project. Where the energy is below zero, the defect would form until it had moved the Fermi level.", "At a charge of +1 the defect can capture an electron from the conduction-band bottom, which frees 4.67 eV. Its luminescence isn't settled, since its levels aren't, so these numbers are only for information. The atoms then move, by 4.2 amu^½ Å in mass-weighted distance, and give 1.01 eV to phonons, so the emission peaks at 3.65 eV. Of that relaxation, 0.51 eV is the correction for the cell's size, mostly for the ions' polarisation beyond it. The motion and its forces are only those within the cell. By the forces that set off that motion, the phonons' mean energy is 76 meV, and so the Huang–Rhys factor is 13. That makes the band 0.65 eV wide at half its height in the cold, and 0.69 eV at 300 K. The two states' parabolas cross 3.3 eV up, which is the classical barrier to capture without light. Any error in HSE06's gap passes into these energies.", "At a charge of −2 at least one starting structure didn't settle, or rearranged the whole cell, and is left out.", "These further numbers aren't settled. A state at a charge of −2 isn't counted, since the whole cell rearranged. If it is counted, then by r²SCAN's own states, at +2, +1, 0, −1 and −2, without the trapped one, (−1/−2) lies 0.32 eV below the conduction-band bottom.", "Another form of this crystal is 2 meV per atom lower, so this one may be unstable to a distortion that this supercell can't hold."], "on_the_method": {"known_error": "This sort of defect wasn't checked systematically, but donors' levels deeper than 0.1 eV were 0.4 eV from measured ones on average, and anion vacancies' 0.6 eV; formation energies were 0.5 eV off for Schottky and Frenkel pairs, nearly all in halides, and a like calculation of neutral oxygen vacancies was 0.8 eV off."}}, "run_times": {"this_property": ["Our DFT code, r²SCAN single point (12 atoms, 48 k-points): 5 s on 4 vCPUs (AMD EPYC).", "Our DFT code, HSE06 single point with band energies (12 atoms, 30 k-points, bands at 1 k-point): 27 s on 16 vCPUs (AMD EPYC).", "Our DFT code, r²SCAN single point with band energies (12 atoms, 108 k-points, bands at 4 k-points): 6 s on 4 vCPUs (AMD EPYC).", "Our DFT code, r²SCAN DFPT Γ-point phonons, permittivity and Born charges with their ground state (12 atoms, 48 k-points, further k-points of its own for the field's response): 20 s on 16 vCPUs (AMD EPYC).", "pydefect, finite-size charge corrections, 23 runs: 2 to 6 s each on 4 vCPUs (AMD EPYC), summing to 69 s.", "Its runs, timed or not, include those on the perfect crystal, and any on an element, but not those behind its hull of competing phases."]}}